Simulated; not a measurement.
{"formula": "MgZr2Au", "space_group": "P4mm", "property": "Bader charges", "method": {"name": "r²SCAN, with Bader's analysis of the density", "program": "our DFT code", "known_error": "In our tests on over 100 crystals, our DFT code's and VASP's mean charges of an element differed by 0.01 e in the median, and by about 0.3 e at most, in perchlorates, where our DFT code's match a calculation with all the electrons."}, "notes": ["A Bader charge is not an oxidation state: in a salt it's usually smaller, and in an alloy it also counts how the atoms share the space.", "Our own script averages the atoms' charges, and gives any maximum of the density on a bond between two like atoms of a non-metal or metalloid to those atoms.", "Electrons between the atoms, as in an electride, count as an atom's unless the density has a maximum there.", "The values leave out spin–orbit coupling."], "caution": "Some of these results are doubtful; see the notes after them.", "structure": {"cell": {"a": 3.226, "c": 8.117}, "sites": [["Mg", "1a", 0, 0, 0], ["Zr", "1a", 0, 0, 0.4377], ["Zr", "1b", 0.5, 0.5, 0.7034], ["Au", "1b", 0.5, 0.5, 0.203]], "relaxed_in": "r²SCAN", "starting_structure": "a calculated one from the Alexandria database"}, "values": {"mean_charges_e": {"Mg": 1.21, "Zr": null, "Au": -1.81}, "mean_basin_volumes_Å3": {"Mg": 9.3, "Zr": 22.0, "Au": 29.5}, "electrons_outside_the_atoms_per_formula_unit": null}, "ground_state": {"method": "r²SCAN", "program": "our DFT code", "energy_above_hull_meV_per_atom": 56, "magnetic_order": "none"}, "notes_on_the_results": {"notes": ["The density has maxima away from the nuclei, whose 0.30 electrons per formula unit belong to no atom.", "Some are so faint that a small change of the density could remove them. Zr has +0.45 e with them and about +0.30 without, so its charge is not settled."]}, "run_times": {"this_property": ["Our DFT code, r²SCAN single point with Bader charges (4 atoms, 2,560 k-points): 35 s on 4 vCPUs (AMD EPYC)."]}}